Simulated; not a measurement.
{"formula": "MgCdZn2S4", "space_group": "I-42m", "property": "refractive index and optical absorption", "method": {"name": "r²SCAN by independent particles, moved to HSE06's gap, without excitons, local fields, phonons or spin–orbit coupling", "program": "dft", "known_error": "In our tests on 54 crystals with direct gaps over 1.2 eV, it missed the refractive index measured below the gap by 3% on average, while Abbe numbers were about a quarter too high, and absorption near the edge was often only half the measured."}, "notes": ["The onsets share the error of HSE06's gap. In our tests on 150 semiconductors to which it gave 1 to 4 eV, HSE06 missed the measured gap by 0.3 eV on average, and was up to about 1 eV too narrow in ionic ones.", "The remaining notes are on the crystal's structure and ground state.", "The gap in r²SCAN is typically 20 to 30% too narrow, by our tests."], "structure": {"cell": {"a": 5.55, "c": 11.26}, "sites": [["Mg", "2a", 0, 0, 0], ["Cd", "2b", 0, 0, 0.5], ["Zn", "4d", 0, 0.5, 0.25], ["S", "8i", 0.2425, 0.2425, 0.1347]], "relaxed_in": "r²SCAN", "starting_structure": "a calculated one from the Alexandria database"}, "values": {"refractive_index_at_long_wavelengths": 2.21, "electronic_permittivity": 4.87, "refractive_index_at_589_nm": 2.3, "refractive_index_at_589_nm_by_polarisation": {"across c": 2.3, "along c": 2.29}, "birefringence_at_long_wavelengths": 0.004, "birefringence_at_589_nm": 0.005, "abbe_number": 17, "onset_of_direct_absorption_at_1_per_μm_eV": 3.24, "onset_above_band_gap_eV": 0.03, "onset_of_direct_absorption_at_10_per_μm_eV": 4.32, "direct_absorption_at_589_nm_per_μm": 0, "efficiency_of_an_ideal_solar_cell_0.5_μm_thick_by_direct_absorption_percent": 2.5}, "ground_state": {"method": "r²SCAN", "program": "dft", "energy_above_hull_meV_per_atom": 25, "magnetic_order": "none"}, "notes_on_the_results": {"notes": ["Every transition is moved up by 0.59 eV, which makes the least direct gap 3.21 eV, as in HSE06. That is also its band gap.", "The transition across r²SCAN's least direct gap, at Γ, is allowed: its Kane energy 2|p|²/m is 6.4 eV, as a mean over polarisations (9.6 across c and 0.00 along c). That is summed over the 2 transitions within about 0.03 eV of the lowest. Another strong transition lies only 0.03 eV higher, and isn't counted.", "The polarisations' onsets lie close together: their spread, from where one reaches 1 per μm to where all do, is 0.03 eV.", "Up to 10 eV, the mean ε₂, smoothed, has peaks of 10 at 6.8 eV and 8.7 at 8.7 eV."]}, "run_times": {"this_property": ["HSE06 single point (8 atoms, 75 k-points): 25 s on 16 vCPUs (Intel Xeon).", "r²SCAN single point with independent-particle optics, 2 runs (8 atoms, 5×5×5 k-mesh): 11 s (1 k-point for the optics, 16 empty bands) and 1.8 min (34 empty bands) on 4 vCPUs (AMD EPYC).", "Together these used 15 vCPU-minutes."]}}